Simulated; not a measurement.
{"formula": "BaTiTe3", "space_group": "C222_1", "property": "Bader charges", "method": {"name": "r²SCAN+rVV10, with Bader's analysis of the density", "program": "our DFT code", "known_error": "In our tests on over 100 crystals, our DFT code's and VASP's mean charges of an element differed by 0.01 e in the median, and by about 0.3 e at most, in perchlorates, where our DFT code's match a calculation with all the electrons."}, "notes": ["A Bader charge is not an oxidation state: in a salt it's usually smaller, and in an alloy it also counts how the atoms share the space.", "Our own script averages the atoms' charges, and gives any maximum of the density on a bond between two like atoms of a non-metal or metalloid to those atoms.", "Electrons between the atoms, as in an electride, count as an atom's unless the density has a maximum there.", "The values leave out spin–orbit coupling."], "structure": {"cell": {"a": 7.587, "b": 13.183, "c": 6.357}, "sites": [["Ba", "4b", 0, 0.1727, 0.25], ["Ti", "4a", 0.5424, 0, 0], ["Te", "4b", 0, 0.6704, 0.25], ["Te", "8c", 0.2402, 0.0837, 0.7745]], "relaxed_in": "r²SCAN+rVV10", "starting_structure": "a calculated one from the Alexandria database"}, "values": {"mean_charges_e": {"Ba": 1.48, "Ti": 1.47, "Te": -0.98}, "mean_basin_volumes_Å3": {"Ba": 29.4, "Ti": 10.9, "Te": 39.5}}, "ground_state": {"method": "r²SCAN+rVV10", "program": "our DFT code", "energy_above_hull_meV_per_atom": 57, "magnetic_order": "none"}, "run_times": {"this_property": ["Our DFT code, r²SCAN+rVV10 single point with Bader charges (10 atoms, 300 k-points): 51 s on 16 vCPUs (Intel Xeon)."]}}